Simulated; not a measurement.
{"property": "migration barrier of a dopant or an impurity", "host": "La2O3", "host_structure": "hexagonal", "guest": "Ar", "defect": "interstitial Ar", "charge": 0, "unpaired_electrons": 0, "choice_of_charge": "Only this charge was tried. It needn't be the stable one at a given Fermi level.", "definition": "The highest point of the lowest path that was found on which the guest can travel without end in at least one direction, counted from the defect's lowest form (a form is a relaxed local minimum), at a fixed charge and spin. As for diffusion in equilibrium, the path needn't pass through that form, though a guest that starts there has to get out of it first. The guest may take a host atom's site while that atom stays beside it (within 3.3 Å for the lowest form, unless the path has a lower one, and about 4.7 Å on the way, or 0.3 Å more in the larger cell). It leaves out the energy to form the defect, and any trapping at others.", "method": "Plane-wave PAW DFT in our DFT code, on the host's r²SCAN lattice, with the supercell fixed and all atoms free. Forms were relaxed from many starts and joined by climbing-image elastic bands, in r²SCAN at 420 eV, in 90 sites with one mean-value k-point. The search then went on from its low forms and hops in 240 sites with the Γ point. In all it took 97 relaxations and 63 bands in r²SCAN. r²SCAN's barrier is from single points on the deciding structures, at 520 eV with one mean-value k-point. HSE06's adds to each of those the change from r²SCAN to HSE06 in the 90-site cell, where both relaxed the forms and the bands. HSE06 had no search of its own. The barrier has no spin polarisation. Single points at 420 eV, with the searches' k-points, then tested the lowest form and the highest saddle against r²SCAN's triplet and, if that lay under 2.5 eV above, against a start with opposite spins. Warnings about magnetism can come from those. There is no zero-point, thermal, spin–orbit or added dispersion term.", "known_errors": "Against measured barriers of interstitials, r²SCAN missed 13 in covalent semiconductors, mostly silicon, by 0.11 eV on average (at worst 0.75 too low); 5 of H, Li and He in TiO₂, SnO₂ and In₂O₃ by 0.42 eV on average (at worst 1.15 too low); and 10 loosely measured ones, most in nitrides, by 0.43 eV on average (at worst 1.15 too low). HSE06 did about as well. None was of a halogen or in HfO₂, ZrO₂ or Al₂O₃, and a measured barrier can include trapping or be along a harder direction. The search can miss a lower form or path. A second one, with other random starts and twice the effort, moved 3 of 97 barriers by over 0.1 eV. VASP, on the same structures, came within 0.02 eV of 18 r²SCAN barriers of closed-shell defects in hosts with a gap, on average, and 0.11 at worst.", "migration_barrier_eV": {"r2SCAN": 0.78, "HSE06": 0.55}, "r2SCAN_barrier_is_for_travel": "within the (0 0 1) plane", "directions": {"about": "These are r²SCAN's as relaxed, and those by extent count from form A. Directions and planes are in the conventional cell, and stand for their equivalents, which together may span more dimensions than one path does. All but the lowest had a lighter search, and so are upper bounds.", "r2SCAN_barriers_by_extent_of_travel_eV": {"within the (0 0 1) plane": 0.77, "in all three dimensions": 2.4}}, "path": {"about": "Structures and energies here are r²SCAN's as relaxed, before the final single points, and energies count from form A. A letter stands for all of a form's copies by symmetry, and a hop may be taken either way. Up to five of the lowest forms are listed, with those on the path. Other atoms than those named may lie well off their sites.", "forms": {"A": {"r2SCAN_energy_eV": 0.0, "is": "Ar between the sites. Nearest to the guest are 6 O at 2.59 Å, 6 La at 2.86 Å and 2 O at 3.13 Å."}, "B": {"r2SCAN_energy_eV": 0.0, "is": "Ar between the sites. Nearest to the guest are 6 O at 2.61 to 2.87 Å and at least 6 La at 2.85 to 3.13 Å."}, "C": {"r2SCAN_energy_eV": 0.07, "is": "Ar between the sites. Nearest to the guest are 6 O at 2.56 to 2.70 Å, 6 La at 2.83 to 2.95 Å and 1 O at 3.12 Å."}, "D": {"r2SCAN_energy_eV": 1.45, "is": "Ar 0.3 Å from a site of O, with a displaced O atom 2.5 Å from it. Nearest to the guest are 1 O at 2.49 Å, 3 La at 2.83 to 2.85 Å, 3 O at 2.84 to 3.01 Å and 2 La at 3.10 Å."}}, "hops": [{"hop": 1, "between": ["A", "B"], "largest_moves": "O by 1.0 Å, O by 1.0 Å and Ar by 0.5 Å", "r2SCAN_energies_along_it_eV": [0.0, 0.08, 0.11, 0.06, 0.0]}, {"hop": 2, "between": ["B", "B"], "largest_moves": "Ar by 2.9 Å", "r2SCAN_energies_along_it_eV": [0.0, 0.13, 0.54, 0.77, 0.54, 0.13, 0.0], "is_the_highest": true}], "a_sequence_of_hops_that_repeats": [1, 2, 1], "at_the_highest_saddle": "Nearest to the guest are 2 O at 2.57 Å, 2 La at 2.68 Å and 4 O at 2.98 Å."}, "r2SCAN_as_relaxed_by_sites_in_the_supercell_eV": {"90": 0.94, "240": 0.78, "90, for the larger cell's form and saddle": 0.94}, "structures": {"about": "The cells are the host's r²SCAN ones. The atoms are those within 4.5 Å of the guest, in Å from it, as r²SCAN relaxed them. The saddle needn't lie beside the lowest form.", "space_group": "P-3m1 (164)", "conventional_cell_ang": [[3.936, 0.0, 0.0], [-1.968, 3.408, 0.0], [0.0, 0.0, 6.124]], "supercell_ang": [[15.743, 0.0, 0.0], [-7.872, 13.634, 0.0], [0.0, 0.0, 18.372]], "lowest_form": ["Ar 0.00 0.00 0.00", "O -2.08 1.20 -0.97", "O 0.00 2.40 0.97", "O -2.08 -1.20 0.97", "O 2.08 1.20 -0.97", "O 2.08 -1.20 0.97", "O 0.00 -2.40 -0.97", "La -2.07 1.19 1.58", "La 0.00 -2.39 1.58", "La 2.07 1.19 1.58", "La -2.06 -1.19 -1.58", "La 0.00 2.38 -1.58", "La 2.07 -1.19 -1.58", "O 0.00 0.00 3.13", "O 0.00 0.00 -3.13"], "highest_saddle": ["Ar 0.00 0.00 0.00", "O 1.06 -0.61 -2.27", "O -1.06 0.61 2.27", "La -1.18 0.68 -2.31", "La 1.18 -0.68 2.31", "O -1.06 2.63 -0.89", "O -2.81 -0.40 -0.89", "O 1.06 -2.63 0.89", "O 2.81 0.40 0.89", "La -1.04 2.87 1.61", "La -3.01 -0.54 1.61", "La 1.04 -2.87 -1.61", "La 3.01 0.54 -1.61", "O -1.38 -1.81 -3.22", "O 0.88 2.09 -3.22", "O 1.38 1.81 3.22", "O -0.87 -2.09 3.22", "O -2.92 -2.77 0.90", "O 0.94 3.92 0.90", "O -0.94 -3.92 -0.90", "O 2.92 2.77 -0.90", "La -2.93 -2.76 -1.55", "La 0.92 3.92 -1.55", "La -0.92 -3.92 1.55", "La 2.93 2.76 1.55"]}, "warnings_in_any_run_including_those_set_aside": {"cutoff_below_recommended": "The cutoff of 420 eV is below the recommended 510 eV.", "neb_end_point": "The last end point is at least 0.055 eV higher than another geometry on the same side of the energy maximum, so the barrier from this end point is underestimated.", "barrier_in_doubt": "The path is highest at an end point, so it has no barrier, to the accuracy of force_tolerance.", "lost_moment": "An atom or the cell lost its initial magnetic moment."}, "run_times": ["a first look at one charge, with several r²SCAN relaxations side by side, in our DFT code (91 atoms): 276 s on 16 vCPUs (AMD EPYC).", "a stretch of the search, which is many r²SCAN relaxations and elastic bands, in our DFT code, 3 runs (91 to 241 atoms): 2,457 to 6,697 s each on 16 vCPUs (AMD EPYC).", "r²SCAN single point, in our DFT code, 2 runs (91 atoms): 40 to 60 s each on 16 vCPUs (AMD EPYC).", "r²SCAN single point, at the higher cutoff and on the finer mesh, in our DFT code, 3 runs (241 atoms): 118 to 171 s each on 16 vCPUs (AMD EPYC).", "relaxations in r²SCAN and then in HSE06, in our DFT code, 2 runs (91 atoms): 133 to 157 s each on 16 vCPUs (AMD EPYC).", "elastic bands in r²SCAN and then in HSE06, with their ends' relaxations, in our DFT code (91 atoms): 642 s on 16 vCPUs (AMD EPYC).", "HSE06 single point, in our DFT code (91 atoms): 124 s on 16 vCPUs (AMD EPYC).", "r²SCAN single points that test a closed shell against spin-polarised states, in our DFT code, 3 runs (91 to 241 atoms): 107 to 347 s each on 16 vCPUs (AMD EPYC)."]}